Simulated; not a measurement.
{"series": "F as an interstitial at the grain boundaries of RhAl (CsCl type)", "what_changes": "the boundary", "about": "These values are gathered from the members' own records, and the series may have further members that aren't given here. A pair of members is compared in the methods that have both. The methods disagree on it if two put it in opposite orders, each by more than any stated margin, and it's otherwise too close to tell if one is within that margin. Signs are counted likewise. A percentage is null where the mean size is within the margin. Agreement between methods doesn't show that they're right.", "quantities": [{"quantity": "segregation energy, in eV: the guest's lowest form at the boundary less its lowest in the bulk, so negative where it's bound", "methods_and_checks": ["r²SCAN relaxations, from a learned potential's search, with the other methods as single points on those structures, scaled to their own lattices. They're at 0 K, with one guest in a small periodic cell. A guest is kept to its named sort of site, in the bulk too, though it may prefer another. In our tests on 6 cases in conducting compounds, twice the area moved the lowest segregation energy by 0.03 eV on average (3% of the mean size, and at most 0.05 eV), and the change in the work of separation by 0.02 eV on average (2% of the mean size, and at most 0.03 eV). Harder searches on other potentials found a form over 0.05 eV lower, in the bulk or at the boundary, in 1 of 20 random cases, and on the faces in 1 of 20. The wider cells were of NiAl, RuAl and TiN, the searches were in those, ZrN and TaN, and neither had a silicide or an antisite. An added guest in a conducting compound has many forms. The perfect crystal's energy, from which a segregation energy counts, is corrected to a cell of 432 sites, by r²SCAN's change there, in every method. Too few measurements could be compared to pass or fail our segregation energies in conducting compounds. Against the only one, a loosely measured free energy in NiAl, r²SCAN bound the guest too strongly, by 438% of the measured size."], "members": [{"member": "Σ3 (112)[1-10] symmetric tilt boundary", "r²SCAN": -1.49, "PBEsol": -1.5, "RPBE": -1.36}, {"member": "Σ5 (310)[001] symmetric tilt boundary", "r²SCAN": -3.09, "PBEsol": -3.04, "RPBE": -2.82}, {"member": "Σ3 (111)[1-10] symmetric tilt boundary", "r²SCAN": -1.99, "PBEsol": -1.92, "RPBE": -1.86}], "agreement": {"margin": 0.05, "all methods": {"on_each_member's_sign": {"agree": 3, "disagree": 0}, "on_each_pair's_order": {"agree": 3, "disagree": 0}}, "PBEsol against r²SCAN": {"on_each_member's_sign": {"agree": 3, "disagree": 0}, "on_each_pair's_order": {"agree": 3, "disagree": 0}, "mean_difference": 0.0367, "mean_absolute_difference_as_percent_of_the_mean_size": 2.0, "mean_absolute_difference_in_changes_between_members_as_percent_of_their_mean_size": 5.0}, "RPBE against r²SCAN": {"on_each_member's_sign": {"agree": 3, "disagree": 0}, "on_each_pair's_order": {"agree": 3, "disagree": 0}, "mean_difference": 0.177, "mean_absolute_difference_as_percent_of_the_mean_size": 8.1, "mean_absolute_difference_in_changes_between_members_as_percent_of_their_mean_size": 8.8}}}, {"quantity": "change in the ideal work of separation, in eV for each guest, when the boundary is parted into two free faces, with the guest in its lowest form on or just under either face", "methods_and_checks": ["r²SCAN relaxations, from a learned potential's search, with the other methods as single points on those structures, scaled to their own lattices. They're at 0 K, with one guest in a small periodic cell. A guest is kept to its named sort of site, in the bulk too, though it may prefer another. In our tests on 6 cases in conducting compounds, twice the area moved the lowest segregation energy by 0.03 eV on average (3% of the mean size, and at most 0.05 eV), and the change in the work of separation by 0.02 eV on average (2% of the mean size, and at most 0.03 eV). Harder searches on other potentials found a form over 0.05 eV lower, in the bulk or at the boundary, in 1 of 20 random cases, and on the faces in 1 of 20. The wider cells were of NiAl, RuAl and TiN, the searches were in those, ZrN and TaN, and neither had a silicide or an antisite. An added guest in a conducting compound has many forms. Too few measurements could be compared to pass or fail our changes to cohesion in conducting compounds. r²SCAN had the right sign for 0 of 2 guests that mechanical tests find to strengthen NiAl's boundaries, or for 2 of 2 with the guest left where the cut finds it. No other compound was checked."], "members": [{"member": "Σ3 (112)[1-10] symmetric tilt boundary", "r²SCAN": -3.66, "PBEsol": -3.6, "RPBE": -3.66}, {"member": "Σ5 (310)[001] symmetric tilt boundary", "r²SCAN": -2.24, "PBEsol": -2.26, "RPBE": -2.48}, {"member": "Σ3 (111)[1-10] symmetric tilt boundary", "note": "So its faces are metastable, and the value of a guest that disturbs them is unsure by up to about 0.3 eV. ", "r²SCAN": -3.06, "PBEsol": -3.1, "RPBE": -3.19}], "agreement": {"margin": 0.05, "all methods": {"on_each_member's_sign": {"agree": 3, "disagree": 0}, "on_each_pair's_order": {"agree": 3, "disagree": 0}}, "PBEsol against r²SCAN": {"on_each_member's_sign": {"agree": 3, "disagree": 0}, "on_each_pair's_order": {"agree": 3, "disagree": 0}, "mean_difference": 0.0, "mean_absolute_difference_as_percent_of_the_mean_size": 1.3, "mean_absolute_difference_in_changes_between_members_as_percent_of_their_mean_size": 7.0}, "RPBE against r²SCAN": {"on_each_member's_sign": {"agree": 3, "disagree": 0}, "on_each_pair's_order": {"agree": 3, "disagree": 0}, "mean_difference": -0.123, "mean_absolute_difference_as_percent_of_the_mean_size": 4.1, "mean_absolute_difference_in_changes_between_members_as_percent_of_their_mean_size": 16.9}}}]}